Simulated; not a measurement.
{"formula": "Ba3Rh4Zn2", "space_group": "C2/m", "property": "relaxed structure and formation energy", "method": {"name": "r²SCAN", "program": "dft", "known_error": "On alloys and other crystals with few anions or none in our tests, it missed measured formation enthalpies by 0.05 eV per atom and volumes by 1.5% on average. Its competing phases and elements may have used any of our builds. Put on one zero, their energies agreed within 0.13 meV per atom in nine of ten, but about one magnetic run in fifty ended in another state."}, "notes": ["A learned potential took the relaxation's first steps, and DFT finished it. No distortion of lower symmetry was looked for, except any that an order of spins or orbitals brings, so the crystal may be unstable against one.", "The hull is built from a list of measured and predicted phases of these elements, in the same method. Most of those were relaxed by a learned potential and then loosely by DFT, which in a few left the potential's cell as it was.", "In our tests the cohesive energies of 22 transition metals missed by 0.4 eV per atom on average, and a compound carries its elements' errors in proportion.", "The states at the Fermi level are averaged over about 0.1 eV.", "A label such as Ba1 counts that element's sites, in the structure's order.", "The formation energy is relative to bcc Ba, fcc Rh and hcp Zn.", "Our list of phases has no other structure of this formula, so none was compared."], "structure": {"cell": {"a": 11.365, "b": 4.379, "c": 8.793, "beta": 100.58}, "sites": [["Ba", "2a", 0, 0, 0], ["Ba", "4i", 0.3757, 0, 0.6191], ["Rh", "4i", 0.088, 0, 0.6446], ["Rh", "4i", 0.2433, 0, 0.9242], ["Zn", "4i", 0.3295, 0, 0.218]], "relaxed_in": "r²SCAN", "before_relaxation": {"source": "a calculated one from the Alexandria database", "space_group": "C2/m", "cell": {"a": 11.526, "b": 4.434, "c": 8.851, "beta": 100.99}, "sites": [["Ba", "2a", 0, 0, 0], ["Ba", "4i", 0.3753, 0, 0.6197], ["Rh", "4i", 0.0854, 0, 0.6433], ["Rh", "4i", 0.246, 0, 0.9224], ["Zn", "4i", 0.3304, 0, 0.2189]]}}, "values": {"formation_energy_eV_per_atom": -0.336, "energy_above_hull_meV_per_atom": 9, "cohesive_energy_eV_per_atom": 3.76, "band_gap_eV": 0.0, "states_at_fermi_level_per_eV_per_atom": 0.34, "unenhanced_sommerfeld_coefficient_mJ_per_K2_per_mol_of_atoms": 0.79, "density_g_per_cm3": 7.37, "volume_Å3_per_atom": 23.9, "magnetic_order": "none", "dimensions_of_bonding": 3, "is_polar": false, "nearest_neighbours_Å": {"Rh–Rh": 2.55, "Rh–Zn": 2.58, "Ba–Rh": 2.96}, "neighbours": {"Ba1": "8 Rh (2 at 2.96, 2 at 3.45 and 4 at 3.61 Å, the nearest two 180° apart), 6 Zn (4 at 3.69 and 2 at 3.88 Å) and 4 Ba at 4.03 Å", "Ba2": "6 Rh at 3.24 to 3.32 Å, 4 Zn (1 at 3.39, 1 at 3.47 and 2 at 3.68 Å) and 5 Ba (1 at 3.81, 2 at 3.89 and 2 at 4.03 Å)", "Rh1": "2 Zn at 2.59 Å, 2 Rh at 2.75 and 2.93 Å and 6 Ba at 3.24 to 3.45 Å", "Rh2": "3 Rh (2 at 2.55 and 1 at 2.75 Å), 3 Zn (2 at 2.58 and 1 at 2.59 Å) and 4 Ba (1 at 2.96, 1 at 3.31 and 2 at 3.61 Å)", "Zn": "5 Rh (2 at 2.58 and 3 at 2.59 Å) and 6 Ba at 3.39 to 3.69 Å"}, "lowest_mixture_of_other_formulas": [{"formula": "Ba2Rh2Zn", "space_group": "R-3m", "share_of_atoms": 0.556, "formation_energy_eV_per_atom": -0.336, "structure_is_from": "Alexandria"}, {"formula": "BaRh2Zn", "space_group": "R-3m", "share_of_atoms": 0.444, "formation_energy_eV_per_atom": -0.356, "structure_is_from": "Alexandria"}], "energy_above_that_mixture_meV_per_atom": 9}, "notes_on_the_results": {"notes": ["The relaxed crystal is itself among the listed phases, one from Alexandria.", "No lower state came from starting with parallel spins."]}, "run_times": {"relaxation_and_ground_state": ["The learned potential PET-MAD, first guess at the structure, which DFT may not use (9 atoms): 12 s on 4 vCPUs (AMD EPYC).", "r²SCAN single point, 2 runs (9 atoms): 15 s (48 k-points, spin-polarised) and 15 s (162 k-points, light settings) on 4 vCPUs (AMD EPYC).", "r²SCAN single point, 3 runs (9 atoms): from 8 s to 14 s (both of those: 162 k-points, spin-polarised, light settings) on 16 vCPUs (AMD EPYC), summing to 33 s.", "r²SCAN relaxation (9 atoms, 200 k-points, 6 steps): 15 s on 16 vCPUs (AMD EPYC).", "r²SCAN single point with band energies (9 atoms, 200 k-points, bands at 315 k-points): 15 s on 16 vCPUs (AMD EPYC).", "Together these used 20 vCPU-minutes."]}}